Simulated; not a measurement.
{"formula": "AgAuF3", "space_group": "Pmmn", "property": "magnetic ground state among collinear orders", "method": {"name": "r²SCAN", "program": "dft", "known_error": "On insulators without a U in our tests, it told rightly whether a magnet has a net moment or is an antiferromagnet in 124 of 135, missed measured ordered moments by 0.4 μB on average, and gave an order to 9 of 22 that really have none. Its competing phases and elements may have used any of our builds. Put on one zero, their energies agreed within 0.13 meV per atom in nine of ten, but about one magnetic run in fifty ended in another state."}, "notes": ["The moments are spins alone, and a site's is that within a sphere whose radius is about 0.4 of its atom's shortest bond.", "A label such as F2 counts that element's sites, in the structure's order.", "The values with spin–orbit coupling rest on a further run, with no atom moved and the spins started along c. All the others leave it out."], "caution": "Some of these results are doubtful; see the notes after them.", "values": {"magnetic_order": "antiferromagnetic", "kind_of_order_is_decided_in_this_method": true, "net_moment_μB_per_formula_unit": 0.0, "site_moments_μB": {"Au": [0.25, -0.25], "F2": [0.03, -0.03]}, "with_spin_orbit": {"sizes_of_spin_moments_μB": {"Au": 0.21}}, "without_it_on_the_same_k_points": {"sizes_of_spin_moments_μB": {"Au": 0.24}}, "list_of_orders": [{"order": "the ground state's order (spins opposed in all of the Au–Au pairs at 4.29 Å and all at 4.32 Å)", "energy_meV_per_magnetic_atom": -4.6}, {"order": "spins opposed in all of the Au–Au pairs at 4.29 Å and none at 4.32 Å", "energy_meV_per_magnetic_atom": -2.5}, {"order": "no moments", "energy_meV_per_magnetic_atom": 0}]}, "structure": {"origin_choice": 2, "cell": {"a": 5.296, "b": 6.574, "c": 4.283}, "sites": [["Ag", "2a", 0.25, 0.25, 0.1024], ["Au", "2b", 0.25, 0.75, 0.6079], ["F", "2b", 0.25, 0.75, 0.1112], ["F", "4e", 0.25, 0.0541, 0.6162]], "relaxed_in": "r²SCAN", "starting_structure": "a calculated one from the Alexandria database"}, "ground_state": {"method": "r²SCAN", "program": "dft", "energy_above_hull_meV_per_atom": 122}, "notes_on_the_results": {"notes": ["By their coarse meshes of k-points, the list's energies can be several meV off.", "The crystal's relaxation began in space group P2_1/m with 10 atoms in the primitive cell, and ended within 0.03 Å of the higher symmetry of space group Pmmn.", "Spins are opposed in all of the Au–Au pairs at 4.28 Å and in all at 4.32 Å. The spins form (001) layers 0.9 to 3.4 Å apart, two up and two down. The pairs that F bridges at over 140° are Au–F–Au at 4.28 Å (180°), all opposed.", "This is the lowest state found from 14 collinear starts. The list's distances and energies, per Au, are from rougher runs with fewer k-points, on the structure relaxed from parallel spins. With the two compared states relaxed and with the full k-points, this state lies 15.6 meV per Au below the state without moments. In the list, the state at 0 is a metal.", "In r²SCAN, a gap as narrow as this crystal's is often half the real one, or less."]}}